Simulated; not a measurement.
{"formula": "InSn3", "space_group": "P-6m2", "property": "optical response and colour of a metal", "method": {"name": "r²SCAN", "program": "dft", "known_error": "In our tests on 21 metals, its reflectance near 633 nm missed the measured one by 4 percentage points in the median, but by 19 to 28 in copper, TiN and AuAl₂, and in an earlier test by 38 in VN."}, "notes": ["The spectrum is that of independent particles, without local fields or spin–orbit coupling. The free electrons' damping isn't calculated, but taken as 0.1 eV. The transitions between bands are smeared by 0.1 eV, and their lifetimes, which would smooth peaks and dips, are left out.", "A reflectance is a flat surface's at normal incidence, and the colour is that of its mirror reflection in daylight. They and ε are means over polarisations. The film is free-standing and has that mean ε, and the sunlight is AM1.5G. The sphere is far smaller than the wavelength, and a value for a range is a mean over photon energy.", "The lowest plasmon is taken as the first energy at which ε₁ rises through zero with an ε₂ under 2, or under 5 if that zero is sharp. The strongest peak of energy loss can lie far higher. Over 8 eV ε₁ often grazes zero, so the plasmon can be many eV wide, and another zero could have counted. Its energy hasn't been tested against measurement.", "The remaining notes are on the crystal's structure and ground state.", "r²SCAN puts grey tin, the reference for Sn, about 0.1 eV per atom too far below white tin, the metal (against the real difference in Mehl et al., arXiv:2010.07168). So a metal's formation energy can be about 0.1 eV too high for each Sn atom, as our fit to measured intermetallics also finds, with a wide scatter. That changes its energy above the hull only where elemental Sn is a competing phase."], "caution": "The crystal's structure or ground state is in some doubt; see the notes after the results.", "structure": {"cell": {"a": 3.335, "c": 11.138}, "sites": [["In", "1a", 0, 0, 0], ["Sn", "1b", 0, 0, 0.5], ["Sn", "2h", "1/3", "2/3", 0.25]], "relaxed_in": "r²SCAN", "starting_structure": "a calculated one from the Alexandria database"}, "values": {"unscreened_plasma_energy_of_free_electrons_eV": 9.34, "least_unscreened_plasma_energy_over_polarisations_eV": 8.8, "polarisation_of_plasmon_and_onset": "none, as they are those of the mean ε", "lowest_plasmon_eV": 12.77, "interband_onset_eV": null, "reflectance_percent": {"450 nm": 88, "550 nm": 87, "633 nm": 90, "650 nm": 90}, "permittivity_at_633_nm": {"ε1": -42, "ε2": 17}, "interband_ε2": {"0.5 eV": 165, "0.75 eV": 116, "1 eV": 77, "1.25 eV": 63, "1.5 eV": 32, "2 eV": 16, "3 eV": 6.4, "5 eV": 1.4}, "plasmonic_quality_−ε1/ε2_at_633_nm": 2.5, "colour_CIELAB": {"L*": 95, "a*": 1, "b*": 0, "C*": 1}, "sunlight_absorbed_by_an_opaque_piece_percent": 11, "daylight_through_a_10_nm_film_percent": 12, "width_of_hyperbolic_range_eV": 0.0, "absorption_of_a_small_sphere_in_water_um2_per_um3": {"400 to 700 nm": 3.9, "700 to 1350 nm": 0.84}, "mean_interband_ε2_from_800_to_2500_nm": 86}, "ground_state": {"method": "r²SCAN", "program": "dft", "energy_above_hull_meV_per_atom": 186, "magnetic_order": "none"}, "notes_on_the_results": {"notes": ["The free electrons' plasma energy is 9.34 eV (9.6 across c and 8.8 along c). With the transitions between bands, the lowest plasmon lies at 12.77 eV, where the mean ε₁ rises through zero and ε₂, with the free electrons' part, is 0.13.", "The mean ε₂ of the transitions between bands is already over 1 at 0.3 eV, the lowest energy that is looked at, so no onset is given. A clear window, in which it stays under 1 just above the plasmon, is looked for only where the plasmon lies under 5 eV.", "The absorption of a small sphere of it in water has no strong, clear peak between 0.5 and 5 eV, but rises to 58 μm² per μm³ by 5 eV. The sphere's plasmon needs ε₁ near −3.5 and a small ε₂.", "The remaining notes are on the crystal's structure and ground state.", "Another structure of this formula, one from the Materials Project in space group P6_3/mmc, lies 7 meV per atom below the crystal."]}, "run_times": {"this_property": ["r²SCAN single point with independent-particle optics (4 atoms, 676 k-points, 62 bands, k·p interpolation between the k-points): 69 s on 4 vCPUs (Intel Xeon)."]}}